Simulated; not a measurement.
{"formula": "RbTl2HoCl6", "space_group": "R3", "property": "relaxed structure and formation energy", "method": {"name": "r²SCAN+rVV10", "program": "our DFT code"}, "notes": ["A learned potential took the relaxation's first steps, and DFT finished it. No distortion of lower symmetry was looked for, except any that an order of spins or orbitals brings, so the crystal may be unstable against one.", "The hull is built from a list of measured and predicted phases of these elements, in the same method. Most of those were relaxed by a learned potential and then loosely by DFT, which in a few left the potential's cell as it was.", "A label such as Tl1 counts that element's sites, in the structure's order.", "Our list of phases has no other structure of this formula, so none was compared.", "Ho is calculated as trivalent, with its 4f electrons held in the core, so their moment and levels are left out. Its PAW file is pslibrary's, regenerated with an added f projector that was set by agreement with VASP.", "Holding 4f in the core leaves false steps in formation energy from one lanthanide to the next. The energy above the hull mostly cancels these steps. A frozen 4f shell overstates the lanthanides' contraction. In our r²SCAN tests against measured cells, insulators' volumes were typically 2% too large with Pr or Nd and 1 to 2% too small with Dy to Tm, against 0.5% too large with Y, La or Lu.", "The gap in r²SCAN+rVV10 is usually too narrow, but the 4f levels that are left out, above all Pr's and Tb's, can really lie inside a wide gap, and make the real one narrower still."], "caution": "Some of these results are doubtful; see the notes after them.", "structure": {"cell": {"a": 7.928, "c": 17.751}, "sites": [["Rb", "3a", 0, 0, 0], ["Tl", "3a", 0, 0, 0.231], ["Tl", "3a", 0, 0, 0.7446], ["Ho", "3a", 0, 0, 0.515], ["Cl", "9b", 0.0076, 0.7453, 0.6084], ["Cl", "9b", 0.0815, 0.3631, 0.1058]], "relaxed_in": "r²SCAN+rVV10", "before_relaxation": {"source": "a calculated one from the Alexandria database", "space_group": "R3", "cell": {"a": 7.873, "c": 20.121}, "sites": [["Rb", "3a", 0, 0, 0], ["Tl", "3a", 0, 0, 0.209], ["Tl", "3a", 0, 0, 0.7171], ["Ho", "3a", 0, 0, 0.5094], ["Cl", "9b", 0.015, 0.7441, 0.5925], ["Cl", "9b", 0.0757, 0.3628, 0.1064]]}}, "values": {"formation_energy_eV_per_atom": -2.029, "energy_above_hull_meV_per_atom": 50, "band_gap_eV": 4.62, "gap_is_direct": false, "least_direct_gap_eV": 4.72, "density_g_per_cm3": 4.49, "volume_Å3_per_atom": 32.21, "magnetic_order_without_4f_moments": "none", "dimensions_of_bonding": 3, "is_polar": true, "nearest_neighbours_Å": {"Ho–Cl": 2.61, "Rb–Cl": 3.12, "Tl–Cl": 3.12}, "neighbours": {"Rb": "6 Cl (3 at 3.12 and 3 at 3.22 Å) [RbCl₆ octahedron, angles 78 to 110°]", "Tl1": "6 Cl (3 at 3.12 and 3 at 3.43 Å)", "Tl2": "6 Cl (3 at 3.17 and 3 at 3.22 Å)", "Ho": "6 Cl (3 at 2.61 and 3 at 2.64 Å) [HoCl₆ octahedron, angles 85 to 96°]", "Cl1": "1 Ho at 2.64 Å, 1 Rb at 3.12 Å and 2 Tl at 3.12 and 3.17 Å", "Cl2": "1 Ho at 2.61 Å, 2 Tl at 3.22 and 3.43 Å and 1 Rb at 3.22 Å"}, "lowest_mixture_of_other_formulas": [{"formula": "Tl2HoCl5", "space_group": "Pnma", "share_of_atoms": 0.533, "formation_energy_eV_per_atom": -2.013, "structure_is_from": "Alexandria"}, {"formula": "Rb3HoCl6", "space_group": "C2/c", "share_of_atoms": 0.333, "formation_energy_eV_per_atom": -2.528, "structure_is_from": "the Materials Project"}, {"formula": "TlCl", "space_group": "Pm-3m", "share_of_atoms": 0.133, "formation_energy_eV_per_atom": -1.214, "structure_is_from": "the Materials Project"}], "energy_above_that_mixture_meV_per_atom": 50}, "notes_on_the_results": {"notes": ["The crystal's relaxation moved far from the starting structure.", "Through its 6 Cl, Tl1 shares edges with 3 Ho, and corners with 6 Tl (Tl–Cl–Tl 106 to 125°). Through its 6 Cl, Tl2 shares a face with 1 Ho, and corners with 6 Tl (Tl–Cl–Tl 106 to 125°) and 3 Ho. Through its 6 Cl, Ho shares a face with 1 Tl, edges with 3 Tl, and corners with 3 Tl. That count leaves out Rb.", "The formation energy is relative to bcc Rb, hcp Tl, hcp Ho (taken without spin, though weak 5d moments would lower that metal by about 20 meV per atom in r²SCAN with 4f frozen) and Cl₂ molecules.", "No moments survive from a start with parallel spins.", "The band gap is indirect, from the zone-boundary point k = (0, 0, 1.5) to the zone-boundary point k = (0, 0.5, 1). The least direct gap lies at the zone-boundary point k = (0, 0, 1.5). The calculation leaves out spin–orbit coupling, which may narrow its gap. In our tests on 202 insulators with thallium, it took 0.15 eV off the gap in the median, and up to 1.0. Here k is in the reciprocal axes of the conventional cell.", "A further run with spin–orbit coupling gave no result, since in it the electrons did not reach self-consistency."], "on_the_method": {"known_error": "On compounds with a large volume per atom in our tests, it missed measured formation enthalpies by 0.06 eV per atom and volumes by 1.7% on average. Its competing phases and elements may have used any of our builds. Put on one zero, their energies agreed within 0.13 meV per atom in nine of ten, but about one magnetic run in fifty ended in another state."}}, "run_times": {"relaxation_and_ground_state": ["The learned potential PET-OMat, first guess at the structure, which DFT may not use (10 atoms): 8 s on 4 vCPUs (Intel Xeon).", "Our DFT code, r²SCAN+rVV10 single point (10 atoms, 3×3×3 k-mesh, spin-polarised): 27 s on 4 vCPUs (Intel Xeon).", "Our DFT code, r²SCAN+rVV10 relaxation, 2 runs (10 atoms, 3×3×3 k-mesh): 7 s (2 steps) and 22 s (8 steps) on 4 vCPUs (Intel Xeon).", "Our DFT code, r²SCAN+rVV10 relaxation (10 atoms, 5×5×5 k-mesh, 2 steps): 10 s on 16 vCPUs (Intel Xeon).", "Our DFT code, r²SCAN+rVV10 single point with band energies (10 atoms, 3×3×3 k-mesh, bands at 48 k-points): 10 s on 16 vCPUs (Intel Xeon).", "Our DFT code, r²SCAN+rVV10 single point with band energies (10 atoms, 3×3×3 k-mesh, bands at 25 k-points): 28 s on 4 vCPUs (Intel Xeon)."]}}